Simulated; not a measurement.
{"material": "amorphous SiO₂/largely crystalline HfO₂ with an oxide layer of 75% Ge and 25% Sc", "family": "dipole layers between amorphous silica and largely crystalline hafnia", "design": {"dopant": "Ge", "codopant": "Sc", "share": 25}, "added_cations_1e14_per_cm2": {"Ge": 5.44, "Sc": 1.81}, "method": "Learned potentials made this structure. NEP89 quenched the two films, and PET-MAD relaxed them, and then, with every mass set to 25 u, melted the middle of the stack at 5000 K, held it at 3200 K for 4.5 ps, cooled it to 1400 K in 9 ps and then to 100 K, and relaxed it. r²SCAN at 500 eV (PAW, Γ point, dipole correction) then relaxed it for up to 12 steps, towards 0.12 eV/Å. Atoms tagged 0 stayed where the potentials put them, and those tagged 2 moved as one body. The undoped stacks' and crystalline oxides' values were calculated beforehand in the DFT code, with the same PAW files. A threshold shift is the vacuum step of a blank, which is the same stack with a layer of HfO₂, less this stack's.", "check_against_measurements": "This method missed its check: for six elements, differences between mean shifts were 0.32 V off, where 0.25 was allowed and predicting no change gives 0.44. That supports a large change's direction, and not its size. The other quantities are unchecked. No measured shift was compared for Ge. Measured with Sc alone, in other stacks: −0.05 V for a whole film of its oxide, with fixed charge taken out (Adachi et al., ECS Transactions 11(4), 157, 2007).", "limits": "There is no silicon channel, gate metal or fixed charge, and the layer was put at the interface by hand. The potentials have no explicit long-range electrostatics. PET-MAD's energies favour large dipoles more than r²SCAN's do, so it probably exaggerates differences between layers. The slab's free faces can set its gap. The melt's height is fixed by an assumed volume for each oxide, which the added thickness mostly repeats.", "note": "This is one small glass. Its step scatters from glass to glass by 0.6 to 1.2 V, depending on the layer, so only the mean of many is a prediction. A state's shares are as the DFT code divides it among the atoms, and another division would give other shares.", "zero_of_the_shifts": "The blank only adds HfO₂ to HfO₂, which should shift nothing, yet its vacuum step lies 0.26 ± 0.05 V from that of the stack with no layer, for an unknown cause. So the zero of these shifts is unsure by about that much, and those from the blank were mostly more negative than the measured ones. This layer's mean shift is negative from the blank and positive from the stack with no layer, so the calculation doesn't show which way it moves a threshold.", "threshold_shift_of_all_cells_V": {"mean": -0.176, "standard_error": 0.079, "cells": 125, "mean_from_the_stack_with_no_layer": 0.093}, "r2SCAN": {"vacuum_step_hafnia_less_silica_eV": -1.62, "slab_gap_eV": 4.299, "highest_filled_state_shares": {"O": 0.95, "Si": 0.0, "Hf": 0.03, "Sc": 0.01, "Ge": 0.01}, "lowest_empty_state_shares": {"O": 0.38, "Si": 0.0, "Hf": 0.41, "Sc": 0.19, "Ge": 0.02}, "threshold_shift_V": -0.006, "largest_force_left_eV_per_angstrom": 0.119, "dopants": {"Ge": {"effective_coordination_number": 3.97, "oxygen_bond_angstrom": 1.748, "share_of_its_oxygens_on_Si": 0.41, "share_of_its_oxygens_on_Hf": 0.41}, "Sc": {"effective_coordination_number": 5.47, "oxygen_bond_angstrom": 2.097, "share_of_its_oxygens_on_Si": 0.0, "share_of_its_oxygens_on_Hf": 0.83}}, "Si_O_Si_bridges": 43, "oxygens_on_one_Si": 10, "O_O_bonds": 0}, "structure_from_the_learned_potentials": {"cell_angstrom": [10.5, 10.5, 29.0], "elements": "O Si O O O O O O O O O O O Si Si Si O O Si Si O O O O Si Si O Si Si O Si O Si O O O O Si O Si Si O O O Si O O O O O Si O O O O O O O Si O Si O Si O O Si Si Si Si O O O O Hf O O O Hf O O O Hf O O Hf O O Hf Hf O O Hf O O O O Hf O O O O Hf Hf O Hf O Hf Hf O Hf O O O Hf O O Hf O O Hf O O O Hf Hf O Hf O O O O Hf Hf O O Hf O O O O O Hf O O O Sc Ge O O O O Ge O Ge O O O O Ge Ge O O Sc O O O Ge", "tags": "10011000111011110011001000001110011011000111110101101001111000011100110012112122211122112221111112212122222121121222112122112111221221122111222111111111111111111111111", "positions_angstrom": [[5.592, 7.888, 12.732], [8.002, 7.991, 6.15], [7.133, 3.147, 7.521], [7.872, 6.563, 9.579], [1.006, 6.863, 10.675], [8.863, 3.274, 5.613], [6.727, 7.056, 5.763], [1.797, 2.548, 8.6], [2.55, 1.315, 11.58], [5.263, 5.156, 12.945], [2.852, 8.099, 9.444], [3.029, 1.208, 6.686], [0.456, 0.55, 12.868], [6.899, 0.077, 13.763], [10.171, 3.801, 11.675], [6.65, 7.604, 13.93], [7.755, 9.486, 5.488], [6.931, 1.698, 5.264], [4.517, 5.005, 11.506], [4.642, 9.208, 12.532], [6.109, 5.636, 7.896], [7.339, 0.576, 7.624], [0.05, 3.873, 10.09], [2.779, 5.827, 8.502], [5.842, 5.8, 6.309], [6.678, 1.872, 8.391], [9.803, 2.257, 8.069], [6.895, 0.259, 6.066], [4.288, 8.775, 9.515], [5.922, 6.806, 15.171], [0.268, 8.242, 11.17], [10.271, 7.116, 8.281], [10.006, 3.238, 6.75], [3.376, 2.581, 16.805], [6.284, 2.704, 12.268], [5.298, 10.439, 6.068], [5.694, 5.153, 10.38], [7.541, 1.951, 11.563], [10.113, 4.796, 7.196], [2.876, 5.554, 6.902], [8.895, 7.682, 8.939], [7.157, 1.84, 9.961], [8.91, 2.789, 11.755], [7.193, 9.077, 14.356], [1.156, 0.503, 11.412], [2.867, 2.468, 13.974], [8.03, 8.326, 7.735], [3.41, 6.114, 11.106], [1.516, 6.285, 6.317], [5.378, 10.493, 13.163], [2.551, 2.725, 12.394], [4.183, 9.732, 8.234], [7.76, 0.57, 12.443], [0.881, 2.665, 6.101], [4.234, 6.1, 6.178], [9.449, 8.509, 10.226], [3.646, 3.629, 11.623], [4.434, 9.488, 10.959], [2.442, 6.635, 9.908], [3.01, 3.944, 6.708], [10.464, 6.344, 6.857], [6.355, 4.455, 5.494], [4.367, 0.51, 7.271], [9.775, 5.184, 12.394], [0.238, 1.235, 10.295], [6.287, 6.274, 9.357], [2.219, 2.569, 7.02], [7.271, 3.165, 5.908], [0.341, 2.482, 9.292], [5.48, 7.682, 9.405], [9.401, 7.14, 5.851], [5.075, 1.674, 8.174], [9.533, 4.597, 18.374], [9.15, 10.202, 23.308], [7.258, 4.778, 16.806], [0.461, 1.784, 20.053], [5.649, 8.738, 21.915], [7.739, 3.446, 18.253], [2.15, 0.961, 21.728], [2.15, 3.487, 21.916], [7.4, 0.996, 23.684], [5.233, 1.615, 16.054], [1.069, 0.091, 17.8], [10.374, 8.31, 12.779], [7.399, 7.62, 22.204], [3.898, 6.246, 23.676], [8.97, 7.423, 18.128], [7.427, 8.827, 18.459], [2.15, 10.204, 23.309], [3.901, 9.054, 23.736], [9.148, 0.956, 21.725], [0.506, 5.029, 16.808], [7.382, 10.165, 19.924], [1.045, 3.328, 12.396], [7.928, 6.792, 13.434], [7.326, 7.43, 20.088], [9.184, 0.798, 19.599], [3.9, 0.996, 23.679], [2.15, 8.737, 21.917], [6.838, 1.077, 15.027], [5.65, 6.213, 21.723], [3.662, 3.635, 18.561], [3.9, 2.371, 22.209], [9.15, 3.482, 21.92], [5.65, 4.955, 23.305], [7.397, 3.806, 23.734], [3.898, 7.622, 22.206], [5.666, 0.905, 19.53], [7.399, 9.054, 23.731], [2.224, 6.403, 19.492], [4.093, 7.514, 19.928], [0.401, 3.803, 23.734], [7.495, 2.198, 20.014], [5.651, 10.205, 23.308], [9.151, 8.733, 21.916], [0.397, 6.244, 23.684], [0.244, 8.581, 18.243], [1.89, 4.55, 18.539], [9.153, 6.206, 21.724], [1.817, 0.192, 19.723], [2.144, 6.21, 21.726], [3.9, 3.805, 23.734], [7.237, 4.883, 19.636], [8.975, 6.085, 19.608], [0.399, 7.616, 22.21], [1.297, 9.417, 15.174], [5.564, 6.086, 19.65], [4.062, 2.332, 20.016], [0.4, 9.053, 23.736], [7.399, 6.247, 23.676], [6.014, 7.309, 17.884], [2.149, 4.954, 23.308], [7.398, 2.369, 22.21], [0.329, 7.004, 20.06], [9.069, 9.904, 17.891], [0.4, 2.368, 22.208], [5.65, 3.488, 21.914], [5.842, 10.031, 17.89], [5.272, 3.316, 15.029], [5.847, 2.316, 17.936], [5.652, 0.962, 21.727], [9.15, 4.953, 23.308], [0.398, 0.994, 23.68], [2.15, 8.553, 18.976], [9.843, 5.608, 15.317], [4.107, 8.811, 18.176], [6.163, 3.802, 13.627], [4.8, 5.179, 17.73], [0.068, 9.678, 20.015], [1.303, 9.478, 10.957], [7.796, 4.099, 14.145], [2.269, 3.089, 15.492], [0.642, 2.69, 16.073], [8.898, 5.43, 13.885], [3.293, 8.954, 13.412], [2.138, 4.802, 15.668], [3.896, 0.258, 15.614], [1.062, 6.765, 17.605], [0.07, 9.688, 13.894], [6.007, 5.944, 16.658], [3.873, 5.052, 20.027], [8.983, 1.935, 17.844], [10.196, 0.915, 16.525], [9.443, 10.378, 15.002], [3.532, 8.222, 16.402], [3.85, 10.421, 19.436], [3.062, 9.298, 15.134]]}, "structure_after_r2SCAN": {"cell_angstrom": [10.5, 10.5, 29.0], "elements": "O Si O O O O O O O O O O O Si Si Si O O Si Si O O O O Si Si O Si Si O Si O Si O O O O Si O Si Si O O O Si O O O O O Si O O O O O O O Si O Si O Si O O Si Si Si Si O O O O Hf O O O Hf O O O Hf O O Hf O O Hf Hf O O Hf O O O O Hf O O O O Hf Hf O Hf O Hf Hf O Hf O O O Hf O O Hf O O Hf O O O Hf Hf O Hf O O O O Hf Hf O O Hf O O O O O Hf O O O Sc Ge O O O O Ge O Ge O O O O Ge Ge O O Sc O O O Ge", "tags": "10011000111011110011001000001110011011000111110101101001111000011100110012112122211122112221111112212122222121121222112122112111221221122111222111111111111111111111111", "positions_angstrom": [[5.574, 8.104, 12.376], [8.002, 7.991, 6.15], [7.133, 3.147, 7.521], [7.872, 6.572, 9.583], [0.989, 6.882, 10.641], [8.863, 3.274, 5.613], [6.727, 7.056, 5.763], [1.797, 2.548, 8.6], [2.561, 1.338, 11.523], [5.233, 5.235, 12.893], [2.851, 8.105, 9.444], [3.029, 1.208, 6.686], [0.562, 0.531, 12.898], [6.855, 0.189, 13.651], [10.198, 3.871, 11.592], [6.612, 7.766, 13.557], [7.755, 9.486, 5.488], [6.931, 1.698, 5.264], [4.507, 5.039, 11.455], [4.57, 9.386, 12.396], [6.109, 5.636, 7.896], [7.339, 0.576, 7.624], [0.058, 3.906, 10.012], [2.779, 5.827, 8.502], [5.842, 5.8, 6.309], [6.678, 1.872, 8.391], [9.803, 2.257, 8.069], [6.895, 0.259, 6.066], [4.278, 8.799, 9.504], [5.691, 7.155, 14.742], [0.256, 8.257, 11.131], [10.271, 7.116, 8.281], [10.006, 3.238, 6.75], [3.239, 2.789, 16.621], [6.318, 2.83, 12.191], [5.298, 10.439, 6.068], [5.687, 5.187, 10.351], [7.564, 2.059, 11.507], [10.113, 4.796, 7.196], [2.876, 5.554, 6.902], [8.895, 7.682, 8.939], [7.182, 1.888, 9.931], [8.948, 2.854, 11.723], [7.246, 9.166, 14.072], [1.173, 0.514, 11.398], [2.874, 2.545, 13.888], [8.03, 8.326, 7.735], [3.378, 6.132, 11.097], [1.516, 6.285, 6.317], [5.294, 10.63, 13.13], [2.572, 2.765, 12.299], [4.183, 9.732, 8.234], [7.734, 0.67, 12.361], [0.881, 2.665, 6.101], [4.234, 6.1, 6.178], [9.437, 8.541, 10.205], [3.676, 3.641, 11.525], [4.337, 9.699, 10.846], [2.427, 6.642, 9.889], [3.01, 3.944, 6.708], [10.464, 6.344, 6.857], [6.355, 4.455, 5.494], [4.367, 0.51, 7.271], [9.804, 5.28, 12.24], [0.228, 1.264, 10.318], [6.287, 6.308, 9.343], [2.219, 2.569, 7.02], [7.271, 3.165, 5.908], [0.341, 2.484, 9.279], [5.483, 7.72, 9.43], [9.401, 7.14, 5.851], [5.075, 1.674, 8.174], [9.445, 5.174, 17.973], [9.072, 10.822, 22.871], [7.156, 5.389, 16.392], [0.37, 2.391, 19.599], [5.572, 9.358, 21.478], [7.603, 4.061, 17.848], [2.072, 1.581, 21.291], [2.073, 4.106, 21.479], [7.323, 1.615, 23.247], [5.106, 1.686, 15.93], [0.925, 0.76, 17.271], [10.338, 8.31, 12.73], [7.321, 8.24, 21.768], [3.821, 6.866, 23.239], [8.924, 8.068, 17.684], [7.377, 9.422, 18.054], [2.073, 10.823, 22.872], [3.824, 9.674, 23.299], [9.07, 1.576, 21.288], [0.5, 5.469, 16.496], [7.289, 10.757, 19.525], [1.071, 3.388, 12.313], [7.782, 6.821, 13.054], [7.28, 8.046, 19.658], [9.088, 1.404, 19.18], [3.823, 1.616, 23.242], [2.073, 9.356, 21.48], [6.786, 1.129, 14.954], [5.573, 6.832, 21.286], [3.588, 4.19, 18.161], [3.822, 2.991, 21.772], [9.072, 4.101, 21.483], [5.572, 5.575, 22.868], [7.319, 4.426, 23.298], [3.821, 8.242, 21.769], [5.576, 1.496, 19.179], [7.321, 9.674, 23.294], [2.135, 7.007, 19.025], [3.996, 8.124, 19.484], [0.324, 4.423, 23.298], [7.403, 2.812, 19.616], [5.573, 10.824, 22.871], [9.074, 9.353, 21.48], [0.32, 6.864, 23.248], [0.21, 9.216, 17.566], [1.802, 5.079, 18.208], [9.076, 6.825, 21.287], [1.705, 0.819, 19.217], [2.067, 6.83, 21.289], [3.823, 4.425, 23.297], [7.167, 5.518, 19.212], [8.938, 6.717, 19.16], [0.322, 8.236, 21.773], [1.224, 9.193, 15.158], [5.471, 6.676, 19.247], [3.983, 2.926, 19.63], [0.323, 9.672, 23.299], [7.322, 6.867, 23.239], [5.97, 7.903, 17.474], [2.072, 5.574, 22.871], [7.321, 2.988, 21.773], [0.281, 7.578, 19.65], [8.943, 10.562, 17.5], [0.323, 2.988, 21.772], [5.572, 4.108, 21.477], [5.782, 10.668, 17.467], [5.288, 3.361, 14.888], [5.742, 2.838, 17.578], [5.575, 1.582, 21.29], [9.072, 5.573, 22.871], [0.32, 1.613, 23.243], [2.056, 9.186, 18.398], [9.811, 6.023, 15.017], [4.037, 9.401, 17.715], [6.199, 3.921, 13.553], [4.737, 5.698, 17.376], [0.005, 10.272, 19.466], [1.29, 9.492, 10.929], [7.856, 4.21, 14.029], [2.208, 3.366, 15.284], [0.497, 3.175, 15.688], [8.855, 5.606, 13.663], [3.242, 9.052, 13.29], [2.22, 5.093, 15.443], [3.728, 0.149, 15.748], [0.958, 7.257, 17.205], [0.061, 9.656, 13.857], [5.861, 6.52, 16.305], [3.799, 5.631, 19.628], [8.842, 2.559, 17.446], [9.93, 1.482, 16.116], [9.459, 10.399, 14.934], [3.564, 8.095, 16.234], [3.771, 11.005, 19.015], [3.001, 9.188, 15.028]]}, "run_times": ["melt and quench of 2 cells with the learned potential PET-MAD, 64 runs (167 atoms): 2,068 to 11,118 s each on 4 vCPUs (AMD EPYC, Intel Xeon).", "r²SCAN relaxation, 128 runs (167 atoms): 99 to 1,210 s each on 16 vCPUs (AMD EPYC, Intel Xeon).", "HSE06 single point, 4 runs (167 atoms): 429 to 736 s each on 16 vCPUs (AMD EPYC)."]}